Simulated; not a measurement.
{"formula": "SrLuAuSe3", "space_group": "P2_1/m", "property": "electric field gradients and quadrupole couplings", "method": {"name": "r²SCAN+rVV10", "program": "dft", "known_error": "These runs use's own PAW data, which differ from the ground state's."}, "notes": ["The gradients are for atoms at rest. Vzz is the tensor's principal value of largest size. A coupling is the size of eQVzz/h, for the isotope's tabulated quadrupole moment Q (Stone, IAEA, INDC(NDS)-0833, 2021). A site's number counts its element's sites in the structure's order.", "Spin–orbit coupling is left out, which can move the gradients at and beside Lu and Au. In our tests it moved some heavy elements' by next to nothing, and Bi's in Bi₂Se₃ by over half.", "The remaining notes are on the crystal's structure and ground state.", "The ground state's two gaps alone don't show whether spin–orbit coupling has inverted the bands."], "caution": "Some of these results are doubtful; see the notes after them.", "values": {"sites": {"Sr": {"Vzz_1e21_V_per_m2": 2.82, "asymmetry": 0.68, "isotope": "87Sr", "quadrupole_coupling_size_MHz": 20.8, "highest_NQR_line_MHz": 3.33}, "Lu": {"Vzz_1e21_V_per_m2": -4.84, "asymmetry": 0.92, "isotope": "175Lu", "quadrupole_coupling_size_MHz": 409, "highest_NQR_line_MHz": 79.5}, "Au": {"Vzz_1e21_V_per_m2": 16.6, "asymmetry": 0.03, "Vzz_axis": "at 71° to its shortest bond (to Se)", "isotope": "197Au", "quadrupole_coupling_size_MHz": 219, "highest_NQR_line_MHz": 110}, "Se1": {"Vzz_1e21_V_per_m2": 17.9, "asymmetry": 0.17}, "Se2": {"Vzz_1e21_V_per_m2": -3.02, "asymmetry": 0.62}, "Se3": {"Vzz_1e21_V_per_m2": -20.8, "asymmetry": 0.9}}}, "structure": {"cell": {"a": 8.077, "b": 4.068, "c": 9.384, "beta": 105.32}, "sites": [["Sr", "2e", 0.2152, 0.25, 0.2601], ["Lu", "2e", 0.6818, 0.25, 0.1664], ["Au", "2e", 0.1089, 0.25, 0.5848], ["Se", "2e", 0.0852, 0.25, 0.8598], ["Se", "2e", 0.5654, 0.25, 0.8567], ["Se", "2e", 0.7064, 0.25, 0.4707]], "relaxed_in": "r²SCAN+rVV10", "starting_structure": "a calculated one from the Open Quantum Materials Database"}, "ground_state": {"method": "r²SCAN+rVV10", "program": "dft", "energy_above_hull_meV_per_atom": 52, "magnetic_order": "none"}, "notes_on_the_results": {"notes": ["By Löwdin's projections in the DFT code, Au's d orbitals hold 9.73 electrons, and dxy + dx²−y² − (dxz + dyz)/2 − dz² is −0.02, with z along the axis of Vzz. These counts move charge from anions to cations, so they compare only between sites with like neighbours, and to about 0.03 electron. A positive imbalance makes Vzz more positive, but uneven p orbitals, which aren't counted, often outweigh it.", "The gradient at Au is less sure than the known error says. Those of linear gold(I) were 11 to 38% too small, and those of square-planar gold(III) up to 1.9 mm/s off, most of all where the measured one is near zero.", "Where the asymmetry is near 1, Vzz's sign and axis say little.", "The remaining notes are on the crystal's structure and ground state.", "In r²SCAN+rVV10, a gap as narrow as this crystal's is often half the real one, or less."]}, "run_times": {"this_property": ["r²SCAN+rVV10 single point with electric field gradients (12 atoms, 140 k-points): 59 s on 4 vCPUs (Intel Xeon).", "r²SCAN+rVV10 single point (12 atoms, 140 k-points): 30 s on 16 vCPUs (Intel Xeon).", "Together these used 12 vCPU-minutes."]}}